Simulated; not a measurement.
{"title": "CH₃F breaking its C–F bond, on bare NiAl(110)", "sort": "an etchant's dissociation", "process": "chemical etching, by neutral molecules or atoms in a vacuum, with no ions, light or solvent", "equation": "the surface + CH₃F(g) → CH₃ (on 1 Al and 2 Ni) + F (on 1 Al)", "notation": "A star marks an atom that is bound to the rest of the solid, a dot a dangling bond, and (g) one molecule or atom in the gas.", "surface": "bare NiAl(110).", "molecules": ["CH₃F, fluoromethane"], "series": [{"series": "A molecule breaks one of its bonds on a bare surface (the surface: bare NiAl(110))", "what_changes": "the etchant", "here": "CH₃F"}, {"series": "A molecule breaks one of its bonds on a bare surface (the etchant: CH₃F)", "what_changes": "the surface and its site", "here": "bare NiAl(110)"}], "method": {"slab": "The slab was cut from the bulk crystal, with 4 atomic layers. The lowest 2 are held at the bulk's places. For this record DFT relaxed all but the 32 held atoms of the slab's 64 (Al₃₂Ni₃₂), in a periodic cell of 11.43 by 9.90 Å at 125° (0.92 nm²) that is 22.5 Å high.", "dft": "Plane-wave PAW DFT, with a cutoff of 570 eV (around which the plane waves fade out), a 3×3 mesh of k-points centred on Γ, Gaussian smearing of 0.2 eV and a dipole correction. Each gas is one molecule in a box, at the same cutoff. Structures were converged on r²SCAN+rVV10's own forces, to 0.03 eV/Å unless a doubt says otherwise, by our optimiser, in which a learned potential only chooses the next point. Each energy is then a single point with a search for lower electronic states, magnetic ones included. The values in rev-vdW-DF2 and RPBE are such single points on r²SCAN+rVV10's structures, and not those methods' own minima or saddles. RPBE has no dispersion term, so can put a state that dispersion binds, as it does a large adsorbed molecule, far too high.", "search": "Paths were searched with the potential PET-MAD (PET-MAD-S 1.6, learned from r²SCAN without spin), with D3(BJ) added. From 8 choices of reacting atoms it relaxed 97 poses with the bonds half made, tried to climb from 19 of them to saddles, and drove the bonds from 10 other starts, and found 11 paths, repeats included. The choices were of these sorts: with only F drawn to Al; with only F drawn to Ni; with F drawn to Al and C to Al; with F drawn to Ni and C to Al; with F drawn to Al and C to Ni; with F drawn to Ni and C to Ni. 3 of the lowest paths were then tried in DFT. The record gives one that runs downhill from the gas if there is one, and otherwise the lowest, preferring those without side reactions. Each saddle has a negative curvature in DFT, and was followed down on both sides. A lower path, or another reaction altogether, may exist. Any barrier between the gas and the path's start wasn't searched for in DFT. Beside those counts, a second search from 40 new starts, with another learned potential, offered DFT no further path. The lowest product was sought from poses of the whole gas, and then by 383 relaxations in another learned potential, with the fragments set down at random sites or as in like cases' products. DFT relaxed 6 of the forms that those searches gave. The times that are listed leave out those searches' runs on the potentials.", "zero_point_terms": "They are harmonic, from the vibrations of 16 atoms at and around the reacting bonds, with all the others held.", "warnings": "The optimiser's points go through the program's interface for dynamics, which can warn of a trajectory's energy whenever the search jumps to an unrelated structure. A real change of electronic state at a given structure shows against its single point, and is then listed as a doubt."}, "known_errors": ["This sort of step hasn't been checked against measurements. Where 17 saddles from the same search were set against experiments, mostly for small molecules on silicon and metals, r²SCAN+rVV10's energy from the gas was off by 0.38 eV on average (70% of their mean size), and too low in 16. In a related check of 14 measured bonds of H, O, Cl and I atoms to metals, r²SCAN+rVV10 overbound by a mean 12% (28% in the four with a halogen), where RPBE erred by 5%.", "In a random 44 steps with a whole barrier, a harder search from another seed moved that by a mean 0.04 eV (3%), and lowered no highest saddle by over 0.05 eV, but in two it found only a barrier 0.3 or 0.5 eV (5 or 48%) higher. Of eight with a partial or stray path, it lowered one by 1.05 eV (75% of those barriers' mean). Of 11 with no barrier, it gave a saddle in one. ", "Energies are electronic ones, extrapolated to no smearing, with no zero-point, thermal or entropy terms and no spin–orbit coupling. They hold for this slab and coverage, and the slab's size wasn't varied for this case."], "reacting_bonds": {"mechanism_searched": "One C–F bond parts. The halves were drawn towards open atoms of the surface, but are free to end anywhere, or to part further.", "site_and_mechanism": "with F drawn to Ni and C to Ni", "bonds_to_break": ["F69–C65"], "pairs_that_the_search_drew_together": ["Ni49–F69", "Ni51–C65"]}, "outcome": "One saddle was found on the path.", "values": [{"quantity": "barrier", "definition": "The energy of the saddle less that of the path's start.", "eV": {"r²SCAN+rVV10": 0.77, "rev-vdW-DF2": 0.7, "RPBE": 0.75}, "agreement": "The slab's 2 methods with dispersion span 0.07 eV, or 9% of r²SCAN+rVV10's value.", "zero_point_term_to_add_eV": {"r²SCAN+rVV10": -0.12}}, {"quantity": "saddle's energy from the gas", "definition": "The energy of the saddle less that of the reactants apart. It's negative where the saddle lies below the gas's level.", "eV": {"r²SCAN+rVV10": 0.46, "rev-vdW-DF2": 0.46, "RPBE": 0.9}, "agreement": "The slab's 2 methods with dispersion agree on the sign, and span 0.00 eV, or 0% of r²SCAN+rVV10's value. RPBE, without dispersion, has the same sign as r²SCAN+rVV10.", "zero_point_term_to_add_eV": {"r²SCAN+rVV10": -0.08}}, {"quantity": "reverse barrier", "definition": "The energy of the saddle less that of the path's end.", "eV": {"r²SCAN+rVV10": 2.19, "rev-vdW-DF2": 1.92, "RPBE": 1.65}, "agreement": "The slab's 2 methods with dispersion span 0.27 eV, or 12% of r²SCAN+rVV10's value.", "zero_point_term_to_add_eV": {"r²SCAN+rVV10": -0.02}}, {"quantity": "largest rise", "definition": "Each method's own largest rise from one state to a later one, between the reactants and the products, among the states that it calculated. In r²SCAN+rVV10 it's from the path's start to the saddle.", "eV": {"r²SCAN+rVV10": 0.77, "rev-vdW-DF2": 0.7, "RPBE": 0.9}, "agreement": "The slab's 2 methods with dispersion span 0.07 eV, or 9% of r²SCAN+rVV10's value.", "zero_point_term_to_add_eV": {"r²SCAN+rVV10": -0.12}}, {"quantity": "adsorption energy", "definition": "The energy of the path's start less that of the reactants apart. It's negative where the gas binds, before it reacts. Only places near the reacting sites were searched.", "eV": {"r²SCAN+rVV10": -0.31, "rev-vdW-DF2": -0.24, "RPBE": 0.15}, "agreement": "The slab's 2 methods with dispersion agree on the sign, and span 0.07 eV, or 23% of r²SCAN+rVV10's value. RPBE, without dispersion, has the opposite sign to r²SCAN+rVV10.", "zero_point_term_to_add_eV": {"r²SCAN+rVV10": 0.04}}, {"quantity": "reaction energy", "definition": "The energy of the path's end less that of the reactants apart. It's negative where the step releases energy. The product is the minimum in which this path ends, and may not be the lowest.", "eV": {"r²SCAN+rVV10": -1.73, "rev-vdW-DF2": -1.46, "RPBE": -0.76}, "agreement": "The slab's 2 methods with dispersion agree on the sign, and span 0.27 eV, or 16% of r²SCAN+rVV10's value. RPBE, without dispersion, has the same sign as r²SCAN+rVV10.", "zero_point_term_to_add_eV": {"r²SCAN+rVV10": -0.06}}], "rate_constants": {"about": "log₁₀ of rates in s⁻¹ over one saddle at one site, by harmonic transition-state theory. Each takes its method's energies, and r²SCAN+rVV10's quantum vibrations of the atoms that the zero-point terms cover, with those under 50 cm⁻¹ raised to that. The spread is that of the methods with dispersion. It isn't the whole error, since tunnelling, other paths, anharmonic motion and the other atoms' entropy are left out. None is given where a barrier is too low for the theory, or from a molecule that the method binds by under 3kT. They haven't been checked against measurements, and aren't rates of growth or etching.", "tables": [{"of": "From the gas over the saddle. It's for a free site and an ideal gas at 1 Torr, and holds while adsorbed molecules mostly desorb again. None is given where they would mostly fill the site.", "rates": [{"celsius": 25, "log10_per_second": {"r²SCAN+rVV10": -3.8, "rev-vdW-DF2": -3.9, "RPBE": -11.2}, "spread_in_decades": 0.1}, {"celsius": 250, "log10_per_second": {"r²SCAN+rVV10": -0.6, "rev-vdW-DF2": -0.7, "RPBE": -4.9}, "spread_in_decades": 0.1}, {"celsius": 600, "log10_per_second": {"r²SCAN+rVV10": 1.4, "rev-vdW-DF2": 1.3, "RPBE": -1.2}, "spread_in_decades": 0.1}]}, {"of": "From the path's start over the saddle. The molecule can desorb instead, so this doesn't rank gases by how readily they react.", "rates": [{"celsius": 25, "log10_per_second": {"r²SCAN+rVV10": 1.9, "rev-vdW-DF2": 3.0, "RPBE": null}, "spread_in_decades": 1.1}, {"celsius": 250, "log10_per_second": {"r²SCAN+rVV10": 6.9, "rev-vdW-DF2": 7.5, "RPBE": null}, "spread_in_decades": 0.6}, {"celsius": 600, "log10_per_second": {"r²SCAN+rVV10": 9.6, "rev-vdW-DF2": null, "RPBE": null}}]}, {"of": "Backwards from the path's end over the saddle.", "rates": [{"celsius": 25, "log10_per_second": {"r²SCAN+rVV10": -23.0, "rev-vdW-DF2": -18.5, "RPBE": -13.9}, "spread_in_decades": 4.5}, {"celsius": 250, "log10_per_second": {"r²SCAN+rVV10": -6.8, "rev-vdW-DF2": -4.3, "RPBE": -1.7}, "spread_in_decades": 2.5}, {"celsius": 600, "log10_per_second": {"r²SCAN+rVV10": 1.8, "rev-vdW-DF2": 3.3, "RPBE": 4.8}, "spread_in_decades": 1.5}]}]}, "notes": ["A separate search over sites and conformers found no product of this equation alone that lies more than 0.05 eV below this path's."], "states": {"about": "All of these are r²SCAN+rVV10's, unless a key names another method. An atom's number is its place in the cell, and a bonded neighbour is any atom within about 1.3 times the sum of the covalent radii, which at a saddle can be a mere contact. Energies count from the surface before the step, with any arriving gas far away. An imaginary wavenumber is from DFT's curvature along a direction that the optimiser's model gave, so its size is a lower limit. Stiff vibrations are the harmonic ones above 1300 cm⁻¹, of the atoms around the reacting bonds alone. Atoms' moments are Hirshfeld's. Where a molecule has no bound empty level, its LUMO is a state of its box. A d band's centre is taken from 10 eV below the Fermi level to 5 eV above. The dipole is the whole cell's, and is positive where its positive end is on top.", "in_order": [{"state": "the surface before the step", "is": "a minimum", "bonded_neighbours_Å": {"Ni49": "Al47 2.38, Al41 2.38, Al57 2.48, Al63 2.48, Al64 2.48, Al62 2.48", "Ni51": "Al43 2.38, Al41 2.38, Al57 2.48, Al64 2.48, Al58 2.48, Al59 2.48"}, "bader_charges_e": {"Ni49": -1.81, "Ni51": -1.81}, "work_function_eV": 4.87, "d_band_centres_from_the_fermi_level_eV": {"Ni49": -1.75, "Ni51": -1.76}, "dipole_e_Å": 0.08}, {"state": "the arriving gas", "is": "a molecule of CH₃F", "lengths_Å": {"F69–C65": 1.39}, "stiff_vibrations_per_cm": [1481, 1491, 1491, 3025, 3110, 3112], "bonded_neighbours_Å": {"C65": "H67 1.09, H68 1.09, H66 1.09, F69 1.39", "F69": "C65 1.39"}, "bader_charges_e": {"C65": 0.62, "F69": -0.67}, "homo_lumo_gap_eV": {"r²SCAN+rVV10": 8.36}}, {"state": "the path's start", "is": "a minimum", "energy_eV": -0.31, "lengths_Å": {"F69–C65": 1.43, "Ni49–F69": 3.54, "Ni51–C65": 3.75}, "stiff_vibrations_per_cm": [1456, 1468, 1478, 3054, 3153, 3169], "bonded_neighbours_Å": {"Ni49": "Al41 2.37, Al47 2.38, Al62 2.48, Al64 2.48, Al63 2.48, Al57 2.49, Ni36 2.78", "Ni51": "Al41 2.37, Al43 2.38, Al64 2.48, Al58 2.48, Al59 2.48, Al57 2.49, Ni38 2.78", "C65": "H67 1.09, H68 1.09, H66 1.09, F69 1.43", "F69": "C65 1.43, Al57 2.20"}, "bader_charges_e": {"Ni49": -1.84, "Ni51": -1.84, "C65": 0.5, "F69": -0.74, "sum over the atoms from the gas": -0.08}, "work_function_eV": 4.03, "dipole_e_Å": 0.51, "other_bonds_since_the_reactants": "Al57–F69 formed"}, {"state": "the saddle", "is": "a saddle", "energy_eV": 0.46, "lengths_Å": {"F69–C65": 1.93, "Ni49–F69": 3.4, "Ni51–C65": 3.85}, "imaginary_wavenumber_per_cm": 526, "stiff_vibrations_per_cm": [1409, 1412, 3100, 3281, 3298], "bonded_neighbours_Å": {"Ni49": "Al47 2.36, Al41 2.37, Al62 2.47, Al64 2.48, Al63 2.49, Al57 2.52, Ni36 2.76", "Ni51": "Al43 2.36, Al41 2.37, Al58 2.47, Al64 2.48, Al59 2.49, Al57 2.52, Ni38 2.75", "C65": "H67 1.08, H68 1.08, H66 1.08", "F69": "Al57 1.78"}, "bader_charges_e": {"Ni49": -1.85, "Ni51": -1.85, "C65": 0.09, "F69": -0.8, "sum over the atoms from the gas": -0.47}, "moments_muB": {"cell": 0.45, "Ni49": 0.0, "Ni51": 0.0, "C65": 0.33, "F69": 0.02}, "work_function_eV": 4.27, "dipole_e_Å": 0.39, "other_bonds_since_the_reactants": "Al57–F69 formed"}, {"state": "the path's end", "is": "a minimum", "energy_eV": -1.73, "lengths_Å": {"F69–C65": 2.89, "Ni49–F69": 3.31, "Ni51–C65": 2.24}, "stiff_vibrations_per_cm": [1355, 1391, 2888, 2936, 2978], "bonded_neighbours_Å": {"Ni49": "C65 2.23, Al41 2.40, Al47 2.43, Al64 2.50, Al62 2.51, Al63 2.53, Al57 2.58, Ni51 2.74, Ni36 2.77", "Ni51": "C65 2.24, Al41 2.40, Al43 2.43, Al64 2.51, Al58 2.51, Al59 2.53, Al57 2.58, Ni49 2.74, Ni38 2.77", "C65": "H66 1.10, H68 1.11, H67 1.11, Al64 2.13, Ni49 2.23, Ni51 2.24", "F69": "Al57 1.69"}, "bader_charges_e": {"Ni49": -1.33, "Ni51": -1.32, "C65": -0.73, "F69": -0.9, "sum over the atoms from the gas": -1.48}, "work_function_eV": 4.91, "dipole_e_Å": 0.06, "other_bonds_since_the_reactants": "Ni49–C65, Al57–F69 and Al64–C65 formed"}]}, "structures": {"about": "Positions in Å of the reacting groups and the atoms that hold them, with the vacuum along +z. The minima and saddles are r²SCAN+rVV10's. The slab is periodic in its plane, so two bonded atoms may be printed a cell apart.", "the path's start": "Ni36 2.87 6.06 10.02; Ni38 5.70 6.06 10.02; Al41 4.29 4.04 10.04; Al43 7.15 4.04 10.03; Al47 1.43 4.04 10.03; Ni49 2.86 4.04 11.93; Ni51 5.72 4.04 11.93; Al57 4.29 6.06 12.23; Al58 7.14 2.02 12.13; Al59 7.15 6.06 12.12; Al62 1.43 2.02 12.13; Al63 1.42 6.06 12.12; Al64 4.29 2.02 12.12; C65 4.26 4.95 15.26; H66 3.35 4.39 15.02; H67 4.25 5.32 16.29; H68 5.15 4.37 15.03; F69 4.28 6.11 14.43", "the saddle": "Ni36 2.88 6.06 10.05; Ni38 5.69 6.06 10.05; Al41 4.29 4.04 10.04; Al43 7.15 4.04 10.03; Al47 1.42 4.04 10.03; Ni49 2.84 4.04 11.92; Ni51 5.74 4.03 11.92; Al57 4.29 6.05 12.34; Al58 7.14 2.02 12.13; Al59 7.17 6.06 12.11; Al62 1.43 2.02 12.13; Al63 1.40 6.06 12.11; Al64 4.29 2.03 12.12; C65 4.19 4.72 15.38; H66 3.26 4.30 15.02; H67 4.17 5.39 16.22; H68 5.11 4.23 15.12; F69 4.32 6.18 14.11", "the path's end": "Ni36 2.90 6.04 10.10; Ni38 5.68 6.04 10.10; Al41 4.29 4.03 10.02; Al43 7.12 4.04 10.06; Al47 1.45 4.04 10.06; Ni49 2.92 4.02 11.99; Ni51 5.66 4.03 11.99; Al57 4.28 6.19 12.33; Al58 7.16 2.02 12.09; Al59 7.18 6.04 12.12; Al62 1.41 2.02 12.09; Al63 1.40 6.04 12.11; Al64 4.29 1.93 12.10; C65 4.29 3.40 13.65; H66 4.29 2.48 14.25; H67 3.41 3.97 14.00; H68 5.16 3.97 14.00; F69 4.29 6.26 14.01"}, "run_times": ["search for the step's paths with the learned potential PET-MAD and D3(BJ) (69 atoms): 2,159 s on 16 vCPUs (AMD EPYC).", "starts for a second search with the learned potential PET-MAD and D3(BJ) (69 atoms): 215 s on 8 vCPUs (AMD EPYC).", "searches for saddles and their ends with a learned potential, and not DFT (69 atoms): 161 s on one shared H100.", "r²SCAN+rVV10 relaxation, with the learned potential PET-MAD choosing the steps, 9 runs (64 to 69 atoms): 101 to 661 s each on 16 vCPUs (AMD EPYC, AMD EPYC 9755, Intel Xeon, Intel Xeon 6975P-C).", "r²SCAN+rVV10 single point, with a search for lower electronic states, 15 runs (64 to 69 atoms): 309 to 755 s each on 16 vCPUs (AMD EPYC, AMD EPYC 9755, Intel Xeon, Intel Xeon 6975P-C).", "r²SCAN+rVV10 relaxation of a molecule in the DFT code, with the learned potential PET-MAD choosing the steps (5 atoms): 12 s on 8 vCPUs (AMD EPYC).", "r²SCAN+rVV10 single point of a molecule in the DFT code, with a search for lower electronic states (5 atoms): 22 s on 8 vCPUs (AMD EPYC).", "r²SCAN+rVV10 search for saddles and their ends in the DFT code, with the learned potential PET-MAD choosing the steps, 2 runs (69 atoms): 1,949 to 5,224 s each on 16 vCPUs (AMD EPYC, Intel Xeon).", "rev-vdW-DF2 single point of a molecule in the DFT code, with a search for lower electronic states (5 atoms): 15 s on 8 vCPUs (AMD EPYC).", "RPBE single point of a molecule in the DFT code, with a search for lower electronic states (5 atoms): 9 s on 8 vCPUs (AMD EPYC).", "rev-vdW-DF2 single point, with a search for lower electronic states (64 atoms): 159 s on 16 vCPUs (AMD EPYC).", "RPBE single point, with a search for lower electronic states (64 atoms): 201 s on 16 vCPUs (Intel Xeon).", "rev-vdW-DF2 single points on 3 structures in the DFT code, with a search for lower electronic states (69 atoms): 1,429 s on 16 vCPUs (Intel Xeon).", "RPBE single points on 3 structures in the DFT code, with a search for lower electronic states (69 atoms): 599 s on 16 vCPUs (AMD EPYC).", "r²SCAN+rVV10 force constants by finite differences in the DFT code, 4 runs (64 to 69 atoms): 1,800 to 3,402 s each on 16 vCPUs (AMD EPYC, Intel Xeon).", "r²SCAN+rVV10 force constants by finite differences in the DFT code (5 atoms): 70 s on 8 vCPUs (AMD EPYC)."]}